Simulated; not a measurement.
{"material": "an amorphous solid of 0.2% H, 33.2% N, 66.6% Si by atoms, at 2.9 g/cm³", "nominal_atomic_percent": {"H": 0.2, "N": 33.2, "Si": 66.6}, "how_its_cells_were_made": "Learned potentials (NEPs) cooled 6 melts of about 102 atoms (starting temperature 3100 to 3400 K) at 5.5 to 24 K/ps, at the stated density. Of several coolings of each, the amorphous one of lowest energy was annealed by the learned potential PET-MAD. The amorphous ones were 6 from NEP89. VASP, in r²SCAN+rVV10 without spin, then relaxed each glass's atoms at 0 K. Springs hindered gas molecules from forming while it was hot. The density is an input. So fast a quench leaves far more dangling bonds than a real film has, and the composition may really crystallise or unmix.", "cell": "Number 6 of 6. One cell's values scatter about the glass's.", "atoms_in_the_cell": {"N": 34, "Si": 68}, "structure": {"method": "A learned potential's quench, last relaxed in r²SCAN+rVV10 by our DFT code.", "cubic_cell_side_angstrom": 11.096, "positions_angstrom": {"N": [[5.39, 7.91, 5.26], [2.95, 6.53, 4.83], [1.35, 6.49, 7.09], [1.21, 5.82, 2.65], [7.48, 6.18, 4.48], [8.27, 1.61, 10.6], [10.15, 4.26, 2.01], [3.02, 7.55, 1.21], [7.46, 5.59, 1.73], [2.93, 6.69, 9.41], [9.74, 6.09, 6.16], [8.58, 8.05, 0.79], [4.69, 9.72, 1.39], [11.0, 2.1, 9.99], [6.89, 6.47, 7.31], [8.54, 10.51, 2.15], [3.3, 8.91, 3.59], [5.81, 7.41, 0.41], [3.54, 8.14, 7.24], [3.51, 5.18, 0.68], [5.06, 6.6, 2.89], [1.61, 3.17, 0.98], [4.25, 5.49, 6.87], [6.98, 10.1, 10.97], [0.87, 2.25, 3.41], [5.12, 5.02, 9.43], [3.19, 4.16, 3.27], [5.98, 4.06, 3.65], [9.8, 10.51, 10.87], [1.08, 4.46, 5.15], [7.85, 6.21, 9.99], [10.29, 1.59, 1.46], [4.84, 9.09, 9.56], [2.44, 3.84, 9.49]], "Si": [[1.13, 1.63, 6.91], [8.43, 4.08, 1.62], [5.3, 10.97, 2.46], [1.9, 6.2, 1.11], [0.17, 2.93, 1.95], [1.85, 0.8, 3.12], [7.92, 1.36, 4.32], [4.2, 7.48, 4.1], [8.47, 8.97, 5.08], [2.42, 3.32, 7.79], [4.02, 1.08, 3.99], [0.41, 2.84, 4.95], [6.22, 9.1, 8.41], [3.05, 6.66, 6.54], [10.83, 7.5, 6.35], [0.95, 4.77, 6.87], [2.83, 0.7, 10.16], [0.14, 6.02, 10.63], [9.89, 1.16, 10.96], [7.73, 7.35, 8.62], [5.56, 9.12, 0.04], [9.88, 8.21, 8.41], [7.37, 10.34, 3.45], [7.42, 6.79, 0.47], [9.11, 5.5, 4.65], [1.23, 9.29, 9.03], [6.49, 5.65, 3.2], [10.52, 5.91, 2.72], [4.51, 6.67, 1.26], [9.59, 0.65, 2.74], [4.23, 3.76, 6.46], [6.42, 3.11, 7.39], [4.88, 8.96, 6.54], [5.09, 2.06, 1.53], [8.47, 9.75, 0.64], [9.23, 5.13, 9.73], [6.91, 2.81, 2.82], [2.44, 11.05, 7.91], [1.57, 2.61, 10.42], [0.15, 9.55, 0.04], [5.92, 3.47, 9.61], [0.03, 10.42, 4.01], [3.14, 9.13, 1.87], [4.18, 0.07, 6.19], [10.45, 1.64, 8.34], [9.84, 4.97, 7.5], [2.49, 10.04, 4.65], [1.21, 6.96, 8.86], [1.83, 10.81, 1.03], [3.2, 3.61, 1.64], [5.67, 5.36, 7.79], [10.26, 7.58, 1.01], [4.95, 1.59, 10.41], [8.78, 2.98, 7.3], [4.47, 3.41, 4.18], [3.48, 5.17, 9.94], [7.37, 11.0, 7.92], [9.71, 10.81, 5.88], [3.39, 8.34, 8.99], [9.21, 3.15, 5.07], [9.63, 10.54, 8.19], [10.48, 8.16, 4.05], [0.83, 9.6, 6.25], [2.1, 5.27, 4.01], [6.96, 7.26, 5.72], [8.01, 3.34, 10.59], [6.37, 1.09, 6.2], [6.98, 0.53, 10.07]]}}, "density": {"method": "It's an input.", "g_per_cm3": 2.9}, "pressure": {"method": "The static pressure at that density, in r²SCAN+rVV10 by our DFT code.", "known_error": "It was within 1.5 GPa of VASP's in 19 films. It depends on the quench, and isn't a prediction of a deposited film's stress.", "gpa": 3.7}, "thermal_conductivity": {"method": "Calculated by the harmonic theory of Allen and Feldman, in r²SCAN+rVV10 without spin, by our plane-wave PAW DFT code. That relaxed the cell's atoms again at its volume, to 0.003 eV/Å, and found its force constants by perturbation theory, at 500 eV and the k-point (¼, ¼, ¼). They were interpolated to 4×4×4 wavevectors. The long-ranged forces of the Born charges are left out in this cell, where the filled and empty levels at that k-point, which may be a defect's, lie within 0.5 eV, and the levels there are smeared by 0.05 eV. A mode's diffusivity sums its couplings to the others by the heat flux, and we gave that sum's delta function a Gaussian's standard deviation of 1.3 meV, which is four spacings of the lower half of the modes. The modes have Bose–Einstein statistics, and the structure is frozen at every temperature. Anharmonicity, the long free paths of sound waves, any electrons' heat and a film's interfaces are left out.", "known_error": "It failed its check, and can read far too low. For 17 films of silicon nitride, silicon and carbon at room temperature, it gave a median 0.7 of the measured value, and 0.4 to 1.0 for eight in ten. It told them apart no better than one constant does. Hydrogenated silicon came out at a third of the measured value, and a bulk diamond-like carbon at under a tenth. Three carbon films read 0.8 to 1.5 at room temperature, and 0.4 to 0.9 at 100 K.", "cautions": ["Some of these results are doubtful; see the notes after them."], "at_300_k_w_per_m_k": 0.949, "along_x_y_and_z_at_300_k_w_per_m_k": [1.01, 0.87, 0.968], "by_temperature_w_per_m_k": {"100 K": 0.45, "150 K": 0.663, "200 K": 0.801, "250 K": 0.89, "300 K": 0.949, "400 K": 1.02, "500 K": 1.06, "600 K": 1.08}, "notes_on_the_results": {"cautions": ["In this cell, halving or doubling the Gaussian changes the value at 100 K by 12%."]}}, "run_times": ["r²SCAN+rVV10 relaxation, perturbation theory and Allen–Feldman sums in our DFT code (102 atoms): 580 s on 16 vCPUs (AMD EPYC)."]}